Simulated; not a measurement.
{"material": "amorphous Si₆₇La₂₀Zr₁₃ oxide", "nominal_atomic_percent": {"La": 6.9, "O": 65.52, "Si": 23.1, "Zr": 4.48}, "how_its_cells_were_made": "The learned potential PET-MAD-S 1.6 cooled 6 melts of about 100 atoms (starting temperature 3800 to 4200 K) at 84 to 93 K/ps, with its pressure corrected to DFT's, to 45% of their starting temperature, and then to 300 K in a few ps. VASP, in r²SCAN+rVV10 without spin, then relaxed each glass's atoms and volume at 0 K. Springs kept the hot anions from pairing. So fast a quench leaves more disorder than a real glass has, and the composition may really crystallise or unmix.", "cells": 6, "density": {"method": "The volume that VASP's r²SCAN+rVV10 gave after the learned potential's quench.", "known_error": "It was 4% from the measured density (root mean square) in 45 oxide glasses and dense films.", "g_per_cm3": 3.61}, "thermal_conductivity": {"method": "Calculated by the harmonic theory of Allen and Feldman, in r²SCAN+rVV10 without spin, by our plane-wave PAW DFT code. That relaxed each cell's atoms again at its volume, to 0.003 eV/Å, and found its force constants by perturbation theory, at 500 eV and Γ. They were interpolated to 4×4×4 wavevectors, with the long-ranged forces of the Born charges. A mode's diffusivity sums its couplings to the others by the heat flux, and we gave that sum's delta function a Gaussian's standard deviation of 1.3 to 1.4 meV, which is four spacings of the lower half of the modes. The modes have Bose–Einstein statistics, and the structure is frozen at every temperature. Anharmonicity, the long free paths of sound waves, any electrons' heat and a film's interfaces are left out.", "known_error": "It usually reads low, and it failed its check on films. For about 55 bulk oxide glasses at room temperature, it gave a median 0.8 of the measured value, and 0.65 to 1.1 for eight in ten. About a quarter of those were measured as diffusivities, which we multiplied by our own heat capacities. For 19 oxide and nitride films the median was 0.8 too, but that range was 0.5 to 1.6, and it predicted the changes between one laboratory's films no better than assuming none. In–Zn and In–Ga–Zn oxides read 0.45 to 0.75, and no oxide of Hf or Zr could be checked. Other temperatures are nearly unchecked, and the cold values can be much lower still, as Si₃N₄'s was at 100 K.", "numerical_tests": "In tests on three to fourteen oxide cells each, other k-points, a higher cutoff or HSE06 moved the value at 300 K by under 2%. Twice the atoms moved Al₂O₃'s by 2%, and SiO₂'s by −1 ± 8%. VASP's force constants, with our own sum, agreed within 3% in two cells.", "cautions": ["Some of these results are doubtful; see the notes after them."], "at_300_k_w_per_m_k": 0.679, "its_standard_error_over_the_cells": 0.02, "by_cell_at_300_k_w_per_m_k": {"1": 0.758, "2": 0.639, "3": 0.686, "4": 0.7, "5": 0.634, "6": 0.66}, "thermal_diffusivity_at_300_k_mm2_per_s": 0.354, "by_temperature_w_per_m_k": {"100 K": 0.363, "150 K": 0.486, "200 K": 0.571, "250 K": 0.633, "300 K": 0.679, "400 K": 0.745, "500 K": 0.786, "600 K": 0.813}, "notes_on_the_results": {"cautions": ["In cell 5, some interpolated modes away from Γ are imaginary, and are left out."]}}, "minimum_thermal_conductivity": {"method": "Cahill and Pohl's formula, for comparison, with the speeds of sound from Voigt's averages of VASP's r²SCAN+rVV10 elastic constants. For those a learned potential proposed how the ions follow a strain.", "known_error": "For about 75 oxides and nitrides, the value at 300 K was a median 1.0 times the measured one, and 0.7 to 1.6 for eight in ten. Such cells' Young's moduli average about a fifth under the measured ones, so the speeds are probably a tenth low.", "longitudinal_and_transverse_speeds_km_per_s": [5.18, 2.91], "at_300_k_w_per_m_k": 0.94, "at_high_temperature_w_per_m_k": 1.0}, "thermodynamics": {"method": "Our harmonic sums over the same r²SCAN+rVV10 modes of our DFT code, at constant volume.", "known_error": "They weren't checked against measurements. They leave out anharmonicity, expansion, the glass transition and the configurational entropy.", "heat_capacity_j_per_g_k": {"100 K": 0.215, "150 K": 0.321, "200 K": 0.407, "250 K": 0.476, "300 K": 0.532, "400 K": 0.614, "500 K": 0.668, "600 K": 0.704}, "vibrational_entropy_at_300_k_j_per_k_and_mole_of_atoms": 16.9, "zero_point_energy_mev_per_atom": 90.0}, "vibrations": {"method": "Our sums over the same harmonic r²SCAN+rVV10 modes and Allen–Feldman diffusivities of our DFT code, with the cells pooled. A participation ratio is 1 where all atoms share a mode's energy equally.", "known_error": "They weren't checked against measurements. In four cells of various glasses, VASP's wavenumbers agreed within about 5 cm⁻¹ (root mean square). So small a cell describes the lowest band poorly, and overstates a localised mode's participation ratio.", "columns": ["per cent of the modes", "their mean diffusivity in mm²/s", "per cent of the conductivity at 300 K", "their mean participation ratio at Γ", "per cent of the infrared intensity at Γ, by the Born charges of every cell"], "by_wavenumber_per_cm": {"0 to 100": [8.3, 0.641, 22.7, 0.22, 0.8], "100 to 200": [15.2, 0.454, 28.7, 0.39, 3.4], "200 to 300": [13.4, 0.339, 17.5, 0.42, 5.3], "300 to 400": [12.6, 0.277, 12.1, 0.4, 7.1], "400 to 500": [11.6, 0.267, 9.2, 0.41, 10.6], "500 to 600": [7.4, 0.205, 3.9, 0.31, 6.0], "600 to 700": [4.5, 0.162, 1.5, 0.23, 4.6], "700 to 800": [4.7, 0.154, 1.2, 0.21, 5.3], "800 to 900": [4.3, 0.089, 0.5, 0.12, 9.0], "900 to 1000": [7.2, 0.161, 1.1, 0.16, 23.0], "1000 to 1100": [7.1, 0.238, 1.2, 0.2, 16.7], "1100 to 1200": [3.1, 0.254, 0.4, 0.1, 7.3], "1200 to 1300": [0.5, 0.081, 0.0, 0.02, 1.1]}}, "dielectric_response": {"method": "Perturbation theory in r²SCAN+rVV10 by our DFT code, on a shifted 2×2×2 mesh, with the ions' part from the harmonic modes at Γ. One soft mode can dominate that part in a cell, so these are medians over every cell.", "known_error": "These weren't themselves checked against measurements. In 356 oxide cells both constants were a median 2% above those of a method in VASP, whose static constant erred by about 25% against measured oxides. That one was 1.6 to 1.8 times too high for five of nine films with much La or Zr, and only 0.4 to 0.6 of the four highest measured constants, those of Nb₂O₅, SrTa₂O₆, LaLuO₃ and a bismuth borate.", "electronic_dielectric_constant": 2.85, "static_dielectric_constant": 9.84, "mean_born_charges_e": {"La": 3.94, "O": -1.91, "Si": 3.34, "Zr": 4.55}}, "run_times": ["r²SCAN+rVV10 relaxation, perturbation theory with a field and Allen–Feldman sums in our DFT code, 6 runs (99 to 104 atoms): 425 to 542 s each on 16 vCPUs (AMD EPYC)."]}